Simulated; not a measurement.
{"formula": "CsCrCl3", "space_group": "C2/c", "property": "phonon spectrum", "method": {"name": "harmonic phonons by finite displacements in r²SCAN+U+rVV10", "program": "The DFT code for the forces and phonopy 4.13 for the interpolation, with our own scripts for the force constants and sums", "known_error": "In our tests of r²SCAN on magnetic insulators, mostly with a U, the highest optical frequency at Γ, without any longitudinal shift, was typically 1% from the measured one and at worst 35% (17 crystals), and the entropy, which lacks the spins' part, up to 22% too low (4)."}, "notes": ["The force constants are from frozen waves at 6 distinct wavevectors, on a superlattice that is at least 12 Å across.", "The LO–TO splitting is from Born charges and ε∞ found by perturbation theory with PBEsol+U, on the crystal as relaxed in PBEsol+U, with a U of 2.8 eV on Cr, so the longitudinal modes and the highest frequency are less sure than the rest.", "The optical frequencies at Γ are without the shift of the longitudinal modes.", "The sums over the modes are given whether or not the crystal survives to each temperature, and leave out anharmonicity, thermal expansion and the spins' part.", "An instability between the calculated wavevectors could be missed, as could a weak one to a uniform strain.", "The Debye temperature is that of a Debye spectrum with the same mean frequency, and can lie far from the usual one, which rests on the sound waves.", "The dispersion's lines are in the reciprocal axes of the conventional cell, and run from Γ up to the wave that doubles the primitive cell. A point with * is interpolated, which is least sure for the lowest branches, and can make a real mode imaginary. At ζ = 0 the longitudinal modes have their shift for that direction.", "Wavevectors q are in the reciprocal axes of the conventional cell. After ≡ comes the shortest equivalent one.", "The remaining notes are on the crystal's structure and ground state.", "In our tests on five chlorides and bromides, the gap in r²SCAN with a U was up to 1.5 eV too narrow.", "r²SCAN+U+rVV10 can choose the wrong magnetic order, or give one to a crystal that really has none.", "With a U, an order of the d orbitals can distort a crystal far more than it really does."], "caution": "Some of these results are doubtful; see the notes after them.", "structure": {"cell": {"a": 7.249, "b": 12.277, "c": 6.157, "beta": 92.75}, "sites": [["Cs", "4e", 0, 0.3367, 0.25], ["Cr", "4a", 0, 0, 0], ["Cl", "4e", 0, 0.8464, 0.25], ["Cl", "8f", 0.2431, 0.0842, 0.2181]], "relaxed_in": "r²SCAN+U+rVV10 (U = 1 eV on Cr)", "starting_structure": "a calculated one from the Materials Project"}, "values": {"has_imaginary_modes": false, "highest_frequency_cm-1": 328, "optical_frequencies_at_gamma_cm-1": [41, 48, 54, 55, 74, 74, 78, 93, 101, 109, 122, 131, 132, 133, 144, 158, 159, 162, 177, 196, 197, 235, 255, 265, 302, 307, 318], "highest_longitudinal_frequency_at_gamma_cm-1": 328, "frequencies_at_zone_boundary_cm-1": {"q = (1, 0, 0) ≡ (0, 1, 0)": [22, 37, 38, 44, 50, 60, 73, 74, 76, 90, 97, 105, 110, 126, 131, 134, 140, 144, 155, 162, 164, 175, 193, 214, 235, 255, 260, 302, 307, 327], "q = (1/2, 1/2, 0)": [30, 37, 38, 41, 46, 59, 71, 72, 74, 90, 98, 103, 104, 124, 132, 138, 140, 142, 157, 159, 165, 175, 194, 206, 241, 255, 260, 306, 307, 325], "q = (0, 0, 1/2)": [37, 37, 39, 39, 48, 48, 72, 72, 76, 76, 101, 101, 112, 112, 128, 128, 140, 140, 159, 159, 174, 174, 198, 198, 251, 251, 291, 291, 314, 314], "q = (1, 0, 1/2) ≡ (0, 1, 1/2)": [38, 38, 51, 51, 62, 62, 74, 74, 81, 81, 108, 108, 112, 112, 129, 129, 136, 136, 161, 161, 175, 175, 202, 202, 248, 248, 289, 289, 308, 308], "q = (1/2, 1/2, 1/2)": [38, 39, 46, 50, 60, 63, 67, 75, 78, 82, 107, 109, 111, 115, 124, 126, 137, 137, 158, 162, 173, 178, 198, 207, 247, 248, 289, 291, 308, 308]}, "dispersion_cm-1": {"(ζ, 0, 0)": {"ζ = 0": [0, 0, 0, 41, 49, 54, 55, 73, 78, 88, 95, 101, 109, 122, 131, 133, 140, 144, 158, 160, 166, 177, 196, 197, 235, 255, 265, 307, 318, 321], "ζ = 1/2*": [29, 39, 40, 43, 51, 54, 64, 74, 76, 90, 97, 103, 104, 124, 133, 135, 141, 142, 157, 159, 166, 174, 200, 201, 239, 255, 260, 307, 313, 319], "ζ = 1": [22, 37, 38, 44, 50, 60, 73, 74, 76, 90, 97, 105, 110, 126, 131, 134, 140, 144, 155, 162, 164, 175, 193, 214, 235, 255, 260, 302, 307, 327]}, "(0, ζ, 0)": {"ζ = 0": [0, 0, 0, 41, 48, 54, 55, 74, 78, 89, 93, 101, 109, 122, 131, 132, 133, 145, 159, 162, 163, 179, 196, 197, 235, 255, 265, 302, 318, 324], "ζ = 1/2*": [14, 23, 40, 43, 46, 55, 57, 74, 85, 87, 95, 103, 109, 124, 131, 133, 136, 145, 157, 162, 163, 177, 195, 206, 235, 255, 263, 302, 313, 326], "ζ = 1": [22, 37, 38, 44, 50, 60, 73, 74, 76, 90, 97, 105, 110, 126, 131, 134, 140, 144, 155, 162, 164, 175, 193, 214, 235, 255, 260, 302, 307, 327]}, "(0, 0, ζ)": {"ζ = 0": [0, 0, 0, 41, 54, 55, 57, 73, 75, 78, 94, 101, 109, 122, 131, 133, 143, 144, 158, 159, 176, 177, 196, 197, 235, 265, 274, 307, 314, 318], "ζ = 1/4*": [18, 21, 38, 42, 51, 54, 68, 72, 76, 84, 86, 91, 117, 118, 127, 133, 141, 148, 154, 161, 173, 175, 197, 198, 240, 260, 279, 302, 314, 316], "ζ = 1/2": [37, 37, 39, 39, 48, 48, 72, 72, 76, 76, 101, 101, 112, 112, 128, 128, 140, 140, 159, 159, 174, 174, 198, 198, 251, 251, 291, 291, 314, 314]}}, "density_of_states": {"bin_width_cm-1": 20, "percent_of_modes": [0, 7, 13, 10, 8, 6, 13, 8, 9, 4, 3, 1, 5, 2, 2, 8, 1]}, "mean_frequency_cm-1": 143, "mean_frequency_by_element_cm-1": {"Cs": 53, "Cr": 182, "Cl": 161}, "debye_temperature_of_the_mean_frequency_K": 275, "widest_gap_cm-1": 21, "branch_groups": [{"branches": 22, "range_cm-1": [0, 184], "kinetic_energy_percent": {"Cl": 56, "Cs": 27, "Cr": 16}}, {"branches": 2, "range_cm-1": [193, 214], "kinetic_energy_percent": {"Cl": 93}}, {"branches": 6, "range_cm-1": [235, 328], "kinetic_energy_percent": {"Cl": 63, "Cr": 37}}], "zero_point_energy_meV_per_atom": 26.7, "vibrational_free_energy_meV_per_atom": {"50 K": 25, "100 K": 19, "200 K": -6, "298 K": -42, "600 K": -195, "1000 K": -458}, "vibrational_entropy_J_per_K_mol_atoms": {"50 K": 6.8, "100 K": 16.5, "200 K": 30.5, "298 K": 39.7, "600 K": 56.7, "1000 K": 69.3}, "isochoric_heat_capacity_J_per_K_mol_atoms": {"50 K": 10.2, "100 K": 17.5, "200 K": 22.4, "298 K": 23.7, "600 K": 24.6, "1000 K": 24.8}, "isochoric_specific_heat_at_298_K_J_per_g_K": 0.407, "mean_on_site_force_constant_N_per_m": {"Cs": 25, "Cr": 130, "Cl": 65}, "rms_displacement_along_one_axis_at_298_K_Å": {"Cs": 0.166, "Cr": 0.132, "Cl": 0.145}, "rms_displacement_along_one_axis_at_0_K_Å": {"Cs": 0.052, "Cr": 0.052, "Cl": 0.062}, "rms_displacement_by_axis_at_298_K_Å": {"Cs": {"a": 0.15, "b": 0.147, "c": 0.194}, "Cr": {"a": 0.135, "b": 0.132, "c": 0.128}, "Cl": {"a": 0.144, "b": 0.142, "c": 0.151}}}, "measured": ["Measured on CsCrCl3 (phase not stated): heat capacity 127.9 J/(mol K) (298 K, adiabatic calorimetry).", "Measured on CsCrCl3 (phase not stated): heat capacity 127.9 J/(mol K), or 25.58 J/(K·mol of atoms) (298 K, adiabatic calorimetry)."], "ground_state": {"method": "r²SCAN+U+rVV10", "program": "dft", "energy_above_hull_meV_per_atom": 0, "magnetic_order": "antiferromagnetic"}, "notes_on_the_results": {"notes": ["The zone's boundary is listed only where a wave doubles the cell. The softest mode there has 49% of its kinetic energy on Cl, 26% on Cs and 24% on Cr, and moves the atoms mostly along c.", "The forces are those of its calculated antiferromagnetic order at 0 K.", "Its d or f orbitals are ordered, and how its modes split depends on which of their states the search found.", "The remaining notes are on the crystal's structure and ground state.", "The crystal's relaxation began in space group P6_3/mmc with 10 atoms in the primitive cell, and didn't keep that symmetry."]}, "run_times": {"this_property": ["r²SCAN+U+rVV10 single point, 80 runs (spin-polarised): from 13 s (10 atoms, 96 k-points) to 85 s (20 atoms, 48 k-points) on 16 vCPUs, summing to 53 min.", "PBEsol+U single point, 4 runs (10 atoms, spin-polarised): from 5 s (3×3×3 k-mesh, light settings) to 7 s (32 k-points) on 4 vCPUs (AMD EPYC), summing to 23 s.", "PBEsol+U single point (10 atoms, 126 k-points, spin-polarised): 18 s on 16 vCPUs (Intel Xeon).", "PBEsol+U search for the lowest filling of the orbitals, 2 runs (10 atoms, spin-polarised, light settings): 3 s (12 k-points) and 3 s (8 k-points) on 4 vCPUs (AMD EPYC).", "PBEsol+U relaxation (10 atoms, 32 k-points, spin-polarised, 6 steps): 11 s on 16 vCPUs (Intel Xeon).", "PBEsol+U single point with band energies, 2 runs (10 atoms, 126 k-points, spin-polarised): 9 s (bands at 63 k-points) and 26 s (bands at 131 k-points) on 16 vCPUs.", "PBEsol+U DFPT permittivity and Born charges with their ground state (10 atoms, 64 k-points, further k-points of its own for the field's response, spin-polarised): 66 s on 16 vCPUs (Intel Xeon).", "phonopy, phonon spectrum and thermal properties from given force constants (10 atoms): 2 s on 4 vCPUs (AMD EPYC).", "phonopy, phonon density of states from given force constants (10 atoms): 2 s on 4 vCPUs (AMD EPYC).", "phonopy, phonon dispersion from given force constants (10 atoms): 2 s on 4 vCPUs (AMD EPYC).", "Together these used 15 vCPU-hours."]}}